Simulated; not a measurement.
{"formula": "Ca2CrSbO6", "space_group": "P2_1/c", "property": "Mössbauer parameters", "of": {"nucleus": "121Sb"}, "method": {"name": "r²SCAN", "program": "dft", "known_error": "In our tests its isomer shifts missed 16 measured ones by 0.5 mm/s on average, and its quadrupole couplings missed 83 measured ones of various elements, three of them Sb's, by 10% in the median."}, "notes": ["The hyperfine field rests on the calculated magnetic order, leaves out its orbital and dipolar parts, and isn't given as a value. At Sb in Pd₂MnSb it was 15% too large (Phys. Rev. C 13, OSTI 7362589).", "The isomer shift is against InSb, from the density at the nucleus by a straight line that is fitted to measured shifts. In our tests that line put InSb itself at +0.47 mm/s, and not at zero. How well it ranks similar crystals hasn't been tested.", "Spin–orbit coupling is left out, which can move the gradients at and beside Sb. In our tests it moved some heavy elements' by next to nothing, and Bi's in Bi₂Se₃ by over half.", "The gradients are those of the magnetic state, whose order, uneven filling of the orbitals or slight distortion can give a site a gradient or an asymmetry that the structure's symmetry forbids.", "The remaining notes are on the crystal's structure and ground state.", "In our tests on oxides, the gap in r²SCAN with a U missed measured ones by 0.5 eV on average, and was about as often too wide as too narrow.", "r²SCAN+U can choose the wrong magnetic order, or give one to a crystal that really has none."], "values": {"sites": {"Sb": {"isomer_shift_mm_per_s": 8.4, "quadrupole_coupling_mm_per_s": 0.64, "Vzz_1e21_V_per_m2": -1.47, "asymmetry": 0.47, "Vzz_axis": "at 39° to its shortest bond (to O)", "contact_hyperfine_field_T": null}}}, "structure": {"cell": {"a": 5.403, "b": 5.518, "c": 9.385, "beta": 124.92}, "sites": [["Ca", "4e", 0.2375, 0.0485, 0.7493], ["Cr", "2a", 0, 0, 0], ["Sb", "2d", 0.5, 0, 0.5], ["O", "4e", 0.1593, 0.2044, 0.4542], ["O", "4e", 0.2506, 0.7074, 0.4528], ["O", "4e", 0.3403, 0.0266, 0.251]], "relaxed_in": "r²SCAN+U (U = 1 eV on Cr)", "starting_structure": "a calculated one from the Open Quantum Materials Database"}, "ground_state": {"method": "r²SCAN+U", "program": "dft", "energy_above_hull_meV_per_atom": 0, "magnetic_order": "ferromagnetic"}, "notes_on_the_results": {"notes": ["The parameters are for atoms at rest. They are calculated without the U, on the structure and in the magnetic order that r²SCAN+U gave. The coupling is eQVzz, for a tabulated quadrupole moment Q of −543 mb (Stone, IAEA, INDC(NDS)-0833, 2021).", "At Sb the calculation gives a contact hyperfine field of +22.4 T, counted as positive along the crystal's net spin moment.", "By Löwdin's projections, Sb's valence shell holds 0.95 s and 1.81 p electrons, of which the p orbital along the axis of Vzz holds 0.61 electrons, and the two across it 0.60 each on average. These counts move charge from anions to cations, so they compare only between sites with like neighbours, and to about 0.03 electron. So small an imbalance says little about the gradient. In a few test crystals an s electron was worth about −19 mm/s of shift, and a p electron +1."]}, "run_times": {"this_property": ["r²SCAN single point (20 atoms, 36 k-points, spin-polarised): 17 s on 4 vCPUs (AMD EPYC).", "r²SCAN single point, 2 runs (20 atoms, 200 k-points, spin-polarised): 28 to 40 s each on 16 vCPUs.", "r²SCAN single point with electric field gradients (20 atoms, 200 k-points, spin-polarised): 69 s on 16 vCPUs (Intel Xeon).", "Together these used 38 vCPU-minutes."]}}